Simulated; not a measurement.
{"formula": "Li", "space_group": "Im-3m", "property": "the elastic constants, and the bulk, shear and Young's moduli", "method": {"name": "small strains, starting from the crystal as relaxed in MS2", "program": "VASP 6.6.1", "run_in": "MS2", "as_run": ["VASP strained the relaxed crystal, in MS2."], "by_quantity": ["elastic constant C₁₁, elastic constant C₁₂, elastic constant C₁₃, elastic constant C₃₃, elastic constant C₄₄, elastic constant C₆₆: MS2; from a calculation that gave no moduli"], "in_general": "The cell is strained slightly along each independent direction, its atoms are relaxed, and the elastic constants are read from the stresses, in the ground state's own method and magnetic order. The moduli are Hill's means for a dense polycrystal at 0 K. They say how a perfect crystal gives at first, and nothing of when it yields or breaks. Our DFT code, VASP or ABINIT gives the forces and stresses, and our own scripts fit the constants to them. Outside our DFT code they also relax the atoms, and they correct VASP's stress for its cutoff."}, "notes": ["VASP strained the relaxed crystal, in MS2."], "caution": "Some of these results are doubtful; see the notes after them.", "structure": {"cell": {"a": 3.43}, "sites": [["Li", "2a", 0, 0, 0]], "relaxed_in": "MS2", "starting_structure": "a measured one from the Crystallography Open Database"}, "values": {"bulk_modulus_in_GPa": null, "shear_modulus_in_GPa": null, "Young's_modulus_in_GPa": null}, "notes_on_the_results": {"notes": ["Elastic constants in GPa (atoms relaxed under strains of about 2%): C₁₁ = 12.3, C₁₂ = 14.0, C₄₄ = 9.9.", "The crystal is mechanically unstable, and has no moduli: a strain in the proportions ε₁ = ε₂ = −0.5, ε₃ = 1 lowers its energy. That strain's stiffness is so near zero that a small error could reverse this."], "on_the_method": {"caveats": ["The crystal is mechanically unstable, and has no moduli: a strain in the proportions ε₁ = ε₂ = −0.5, ε₃ = 1 lowers its energy. That strain's stiffness is so near zero that a small error could reverse this."]}}, "run_times": {"this_calculation": ["The learned potential PET-OMat, finite-difference Hessian to precondition DFT's relaxation, 2 runs (1 atom): 1 s each on 4 vCPUs (AMD EPYC).", "VASP, MS2 relaxation in a fixed cell for the elastic constants, 2 runs (1 atom, 27×27×27 k-mesh, 1 step): 3.1 to 3.4 min each on 16 vCPUs (AMD EPYC).", "Together these used 1.7 vCPU-hours."]}}